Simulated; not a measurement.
{"fragment": "CO", "formula": "CO", "covered_by": "C*, 4 in the cell, or 3.9 a nm²", "face": "Ir(111)", "about": "Part of a network of reactions for the thermal atomic layer deposition of Ir on itself. The slab was cut from the crystal at rev-vdW-DF2's lattice (a = 3.859 Å), and is 11.1 Å thick, with its lowest 67% of atoms held. In rev-vdW-DF2's tests of this slab with Cl, CO and an adatom, a finer k-mesh than the energies' moved an energy of adsorption by up to 0.02 eV (1.0%), a wider cell (where the site was the same) by 0.05 eV (2.3%), and more held layers by 0.06 eV (2.9%), where the percentages are of those energies' mean size.", "method": "Plane-wave PAW DFT in our DFT code. rev-vdW-DF2 made the structures and vibrations, from starts that learned potentials proposed, and r²SCAN+rVV10, optB88-vdW and RPBE are single points on those structures. optB88-vdW is close kin to rev-vdW-DF2, so their agreement shows little. RPBE has no dispersion, so it binds large fragments too weakly, to the slab and to each other. A star marks what is adsorbed. Energies are electronic, with no zero-point energy unless they say so. PET-MAD ran with D3 dispersion. The slab is Ir96, with its lowest 64 atoms held, in a cell of 1.03 nm² by 27.5 Å, with a dipole correction. Its k-mesh is 2×2 shifted for structures and 3×3 shifted for energies, which are extrapolated from a Gaussian smearing of 0.2 eV. Each energy had a search for lower electronic states. rev-vdW-DF2's also tested for a magnet, and the other methods have spin only where it found one. In a bond or a structure the slab's atoms are marked (s) and the layer's (l), and z is from the slab's highest atom under the layer alone. Atoms count as bonded within 1.22 times the sum of their covalent radii plus 0.1 Å, and hollows of different stacking aren't told apart. Wavenumbers are with the slab held still, so by the reduced mass the stretch of a bond to one of its atoms is too low, by up to about half where that atom is much the lighter. The layer is held still too, so the stretch of a heavy atom's bond to one of its light atoms can be several times too low. The layer's copies are spectators, and whatever the equation names is added to them. Every structure has that same count, which stay whole on the slab but are arranged anew, and its energy is taken against the layer alone, as its own search arranged it, which needn't be the lowest way. What is added can squeeze the spectators into the rest of a small cell, which can cost more than on a wide face at this coverage. Only a metal atom that is added, bare or in a complex, may bond to spectators, and not if one of its ligands is their like. Any other bond to one counts as another species, and so as another step. Whether such a layer would form, or last at a process's temperature, isn't tested here.", "the_layer_alone_in_rev-vdW-DF2": {"copies_by_their_bonds": {"C to 3 Ir": 4}}, "known_errors": ["Against 9 binding energies of H, O and small molecules on Ru, Rh and Ir, derived from measurements, the mean absolute error was 0.33 eV (29% of the mean size) in rev-vdW-DF2, 0.49 (43%) in r²SCAN+rVV10, 0.33 (29%) in optB88-vdW and 0.29 (25%) in RPBE. In rev-vdW-DF2, all of them were too strong. RPBE's error is mostly that of NH₃ and two alkanes, which it binds too weakly or not at all. In rev-vdW-DF2, 7 differences between them of over 0.2 eV (0.61 on average) were 25% off, and 100% had the right sign. So rev-vdW-DF2 missed our pass mark (0.2 eV and 25%, with differences under 50% off and 85% right in sign). Trends between faces are barely tested. No measured case had a halogen, a precursor or a large ligand, or was on Mo or a compound.", "That check is of clean faces. Among spectators only two values were checked, water's binding among O on Ru and CO's barrier to burning among O on Rh (with 0.44 of a layer, against the measured 0.5), and the mean absolute error was 0.18 eV (20% of the mean size) in rev-vdW-DF2, 0.33 (37%) in r²SCAN+rVV10, 0.18 (21%) in optB88-vdW and 0.27 (30%) in RPBE. These are too few for a pass.", "A lower arrangement may exist. A fragment that is no step's reactant has seldom had such a start.", "Of 161 random states and tops on covered faces, a search twice as long from another seed found one lower by over 0.1 eV for 29 (18%), by 1.12 eV at most, and only a higher one for 25. It found one for 1 of the 2 that had none.", "In 14 random cases with no spin in the narrower cells, VASP's r²SCAN+rVV10 gave the saddles' heights over their two ends within 0.008 eV of this program's on average (1.0% of their mean size), and 0.04 eV at worst."], "search": "The learned potential PET-MAD relaxed 56 starts, and then 32 changes to the lowest. Another learned potential relaxed the lowest again. DFT relaxed 2 of the proposed structures.", "reaction": "CO(g) → CO*", "its_energy_eV": {"covered": {"rev-vdW-DF2": -2.04, "r²SCAN+rVV10": -2.27, "optB88-vdW": -1.99, "RPBE": -1.6, "range": "0.67 eV, 34% of their mean size (0.28 eV without RPBE)", "signs": "agree"}, "clean": {"rev-vdW-DF2": -2.18, "r²SCAN+rVV10": -2.43, "optB88-vdW": -2.13, "RPBE": -1.8}}, "rise_from_the_clean_face_eV": {"rev-vdW-DF2": 0.14, "r²SCAN+rVV10": 0.16, "optB88-vdW": 0.14, "RPBE": 0.2, "range": "0.06 eV, 37% of their mean size (0.02 eV without RPBE)", "signs": "agree"}, "in_rev-vdW-DF2": {"bonded": "C to 1 Ir", "bonded_on_the_clean_face": "C to 1 Ir", "bonds_to_the_slab_Å": {"C1–Ir(s)": [1.85]}, "own_bonds_Å": {"C1–O2": 1.15}, "bader_charge_e": -0.07, "bader_charges_e": {"C1": 1.0, "O2": -1.07}, "work_function_eV": {"the_layer_alone": 5.92, "with_it": 5.97}, "wavenumbers_cm-1": "68 70 456 459 490 2023", "to_the_nearest_spectators_Å": ["C1–C(l) 3.33", "C1–C(l) 3.33", "C1–C(l) 4.25"], "structure_Å": "C1 0.00 0.00 2.01; O2 0.01 0.00 3.16; Ir(s) -0.01 0.01 0.17; C(l) -0.04 3.18 1.04; C(l) -2.78 -1.55 1.04; C(l) 4.06 0.81 1.05"}, "run_times": ["a search for a fragment's layers with the learned potential PET-MAD (116 atoms): 1,825 s on 16 vCPUs (AMD EPYC).", "anneals by molecular dynamics, and relaxations with a learned potential, and not DFT (100 atoms): 67 s on one shared H100.", "relaxations with a learned potential, and not DFT, 2 runs (100 to 102 atoms): 1 s each on one shared H100.", "rev-vdW-DF2 relaxation of a slab in our DFT code, 7 runs (100 to 102 atoms): 61 to 495 s each on 16 vCPUs (AMD EPYC, Intel Xeon).", "rev-vdW-DF2 single point on a slab in our DFT code, with a search for lower electronic states, 3 runs (100 to 102 atoms): 84 to 487 s each on 16 vCPUs (AMD EPYC).", "a search for a fragment's poses with the learned potential PET-MAD (98 atoms): 158 s on 16 vCPUs (AMD EPYC).", "a search for a fragment's poses among spectators with the learned potential PET-MAD (102 atoms): 200 s on 16 vCPUs (Intel Xeon).", "r²SCAN+rVV10 single point on a slab in our DFT code, with a search for lower electronic states, 2 runs (100 to 102 atoms): 222 to 367 s each on 16 vCPUs (AMD EPYC).", "optB88-vdW single point on a slab in our DFT code, with a search for lower electronic states, 2 runs (100 to 102 atoms): 59 to 131 s each on 16 vCPUs (AMD EPYC, Intel Xeon).", "RPBE single point on a slab in our DFT code, with a search for lower electronic states, 2 runs (100 to 102 atoms): 48 to 184 s each on 16 vCPUs (AMD EPYC, Intel Xeon).", "rev-vdW-DF2 force constants of an adsorbate by finite differences in our DFT code (102 atoms): 376 s on 16 vCPUs (AMD EPYC)."]}